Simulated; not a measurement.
{"formula": "Li3GaF6", "space_group": "C2/c", "property": "spin–orbit splittings at the band edges", "method": {"name": "r²SCAN with spin–orbit coupling", "program": "dft", "known_error": "In our tests on 11 semiconductors with no atom heavier than tellurium, r²SCAN's split-off energies were typically 5% under the measured ones (in Carrier and Wei, arXiv:cond-mat/0403409), while its gaps are usually too narrow, and its spin splittings have had only one test against measurement (Sakano et al., arXiv:1205.3005)."}, "notes": ["The bands, and so the gap, were made self-consistent with spin–orbit coupling, with no atom moved.", "The crystal has an inversion, which with time reversal keeps every level twofold, so no band's spins are split.", "The remaining notes are on the crystal's structure and ground state.", "The gap of a halide in r²SCAN is typically 25 to 35% too narrow, by our tests."], "values": {"r²SCAN_gap_without_the_coupling_eV": 7.62, "r²SCAN_gap_with_the_coupling_eV": 7.62, "valence_top_at": "Γ", "conduction_bottom_at": "Γ", "valence_spin_splitting_meV": 0, "valence_spin_splitting_coefficient_α_eV_Å": 0, "conduction_spin_splitting_meV": 0, "conduction_spin_splitting_coefficient_α_eV_Å": 0}, "structure": {"cell": {"a": 14.233, "b": 8.539, "c": 9.915, "beta": 95.56}, "sites": [["Li", "4e", 0, 0.1861, 0.25], ["Li", "8f", 0.0205, 0.3477, 0.5335], ["Li", "8f", 0.1418, 0.1498, 0.77], ["Li", "8f", 0.1688, 0.2949, 0.0506], ["Li", "8f", 0.2029, 0.1419, 0.4317], ["Ga", "4a", 0, 0, 0], ["Ga", "8f", 0.1612, 0.4969, 0.2936], ["F", "8f", 0.0727, 0.0048, 0.1671], ["F", "8f", 0.0735, 0.1642, 0.4338], ["F", "8f", 0.077, 0.1627, 0.938], ["F", "8f", 0.08, 0.4924, 0.9333], ["F", "8f", 0.0917, 0.3398, 0.1946], ["F", "8f", 0.0987, 0.3419, 0.6921], ["F", "8f", 0.2313, 0.3396, 0.8863], ["F", "8f", 0.2389, 0.3451, 0.3907], ["F", "8f", 0.2501, 0.0219, 0.8405]], "relaxed_in": "r²SCAN", "starting_structure": "a measured one from the Crystallography Open Database"}, "ground_state": {"method": "r²SCAN", "program": "dft", "energy_above_hull_meV_per_atom": 0, "magnetic_order": "none"}, "notes_on_the_results": {"notes": ["Without the coupling, neither edge is a threefold level that lies clear of the other bands, so no split-off energy is given."]}, "run_times": {"this_property": ["r²SCAN+SOC single point with band energies (60 atoms, 18 k-points, with a search for the band edges over many further k-points): 48 s on 16 vCPUs (Intel Xeon)."]}}